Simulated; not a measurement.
{"formula": "Rh2TaGa", "space_group": "I4/mmm", "property": "Bader charges", "method": {"name": "r²SCAN, with Bader's analysis of the density", "program": "our DFT code", "known_error": "In our tests on over 100 crystals, our DFT code's and VASP's mean charges of an element differed by 0.01 e in the median, and by about 0.3 e at most, in perchlorates, where our DFT code's match a calculation with all the electrons."}, "notes": ["A Bader charge is not an oxidation state: in a salt it's usually smaller, and in an alloy it also counts how the atoms share the space.", "Our own script averages the atoms' charges, and gives any maximum of the density on a bond between two like atoms of a non-metal or metalloid to those atoms.", "Electrons between the atoms, as in an electride, count as an atom's unless the density has a maximum there.", "The values leave out spin–orbit coupling."], "values": {"mean_charges_e": {"Rh": -0.85, "Ta": 1.46, "Ga": 0.24}, "mean_basin_volumes_Å3": {"Rh": 16.7, "Ta": 12.8, "Ga": 12.4}}, "structure": {"cell": {"a": 4.004, "c": 7.315}, "sites": [["Rh", "4d", 0, 0.5, 0.25], ["Ta", "2a", 0, 0, 0], ["Ga", "2b", 0, 0, 0.5]], "relaxed_in": "r²SCAN", "starting_structure": "a calculated one from the Open Quantum Materials Database"}, "ground_state": {"method": "r²SCAN", "program": "our DFT code", "energy_above_hull_meV_per_atom": 0, "magnetic_order": "none"}, "run_times": {"this_property": ["Our DFT code, r²SCAN single point with Bader charges (4 atoms, 3,456 k-points): 19 s on 4 vCPUs (AMD EPYC)."]}}